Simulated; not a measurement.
{"formula": "Nb8Ru", "space_group": "I4/mmm", "property": "Mössbauer parameters", "of": {"nucleus": "99Ru"}, "method": {"name": "r²SCAN", "program": "dft", "known_error": "In our tests its isomer shifts missed 11 measured ones by 0.06 mm/s on average, of a range of 1.9."}, "notes": ["The parameters are for atoms at rest. Velocities are for the γ ray of 89.4 keV. The coupling is eQVzz, for the excited level's tabulated quadrupole moment Q of +231 mb (Stone, IAEA, INDC(NDS)-0833, 2021).", "The isomer shift is against Ru metal, from the density at the nucleus by a straight line that is fitted to the measured shifts of 11 sites. Four of those are complex ions, which we calculated in salts of our own choice. We haven't compared this nucleus's calculated couplings with measured ones."], "structure": {"cell": {"a": 9.788, "c": 3.273}, "sites": [["Nb", "8h", 0.3374, 0.3374, 0], ["Nb", "8i", 0.3309, 0, 0], ["Ru", "2a", 0, 0, 0]], "relaxed_in": "r²SCAN", "starting_structure": "a calculated one from the Open Quantum Materials Database"}, "values": {"sites": {"Ru": {"isomer_shift_mm_per_s": 0.03, "quadrupole_coupling_mm_per_s": 0.54, "Vzz_1e21_V_per_m2": 6.96, "asymmetry": 0, "Vzz_axis": "along c"}}}, "ground_state": {"method": "r²SCAN", "program": "dft", "energy_above_hull_meV_per_atom": 0, "magnetic_order": "none"}, "notes_on_the_results": {"notes": ["By Löwdin's projections, Ru's d orbitals hold 7.29 electrons, and dxy + dx²−y² − (dxz + dyz)/2 − dz² is +0.03, with z along the axis of Vzz. These counts move charge from anions to cations, so they compare only between sites with like neighbours, and to about 0.03 electron. A positive imbalance makes Vzz more positive, but uneven p orbitals, which aren't counted, often outweigh it."]}, "run_times": {"this_property": ["r²SCAN single point with electric field gradients (9 atoms, 2,592 k-points): 11 s on 16 vCPUs (AMD EPYC).", "r²SCAN single point with electric field gradients (9 atoms, 1,280 k-points): 20 s on 4 vCPUs (AMD EPYC).", "r²SCAN single point (9 atoms, 648 k-points): 17 s on 4 vCPUs (AMD EPYC).", "Together these used 5.4 vCPU-minutes."]}}